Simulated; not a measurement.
{"formula": "MgZn2S3", "space_group": "Imm2", "property": "point defect", "of": {"defect": "Al on Zn's site"}, "method": {"name": "r²SCAN supercell at one k-point, searched from several starting structures in PBEsol, corrected for its size, and set against HSE06's band edges", "program": "VASP 6.6.1, with our DFT code for the band edges and the permittivity, and pydefect 0.10.1 for the correction", "known_error": "Twenty donors' levels were 0.15 eV from measured ones on average, but the seven deeper than 0.1 eV were 0.4 off and the worst 1.4; formation energies were 0.5 eV off for Schottky and Frenkel pairs, nearly all in halides, and a like calculation of neutral oxygen vacancies was 0.8 eV off."}, "notes": ["Charges from +1 to −1 were calculated, in a supercell of 48 atoms whose images lie 9.5 Å apart. There, at one mean-value k-point, away from Γ, VASP relaxed twelve defect structures with PBEsol, and then, with r²SCAN, the best at each charge that the defect held. A relaxation stops, often at its first step in the second functional, once it is predicted to gain under 4 meV more in the first or 8 meV in the second, and that gain is counted. One that runs out of steps may have up to 50 meV left. The size correction (after Kumagai and Oba) uses a static permittivity of 7.7 to 7.9 by axis.", "The remaining notes are on the crystal's structure and ground state.", "The gap in r²SCAN is typically 20 to 30% too narrow, by our tests."], "caution": "Some of these results are doubtful; see the notes after them.", "structure": {"cell": {"a": 3.869, "b": 11.63, "c": 5.489}, "sites": [["Mg", "2a", 0, 0, 0], ["Zn", "4d", 0, 0.3315, 0.001], ["S", "2b", 0, 0.5, 0.2335], ["S", "4d", 0, 0.1716, 0.2585]], "relaxed_in": "r²SCAN", "starting_structure": "a calculated one from the Alexandria database"}, "values": {"host_band_gap_eV": 3.69, "stable_charges": [1, 0], "transition_levels": [{"charges": "+1/0", "above_valence_band_eV": 3.64, "below_conduction_band_eV": 0.05, "kind": "shallow donor"}], "formation_energy_with_fermi_level_at_valence_band_top_eV": {"+1": -2.27, "0": 1.37, "-1": 5.22}, "formation_energy_with_fermi_level_in_mid_gap_eV": -0.43, "growth_for_these_energies": {"favours_the_defect": "most", "chemical_potentials_from_elements_at_0_K_eV": {"Al": -0.28, "Zn": 0.0}, "in_equilibrium_with": ["the phases into which the crystal would decompose, in its place", "elemental Zn", "solid ZnS from the Materials Project", "solid ZnAl₂S₄ from the Materials Project"]}}, "ground_state": {"method": "r²SCAN", "program": "our DFT code", "energy_above_hull_meV_per_atom": 21, "magnetic_order": "none"}, "notes_on_the_results": {"notes": ["Aligned by the mean electrostatic potential, HSE06's valence-band top lies 0.46 eV below r²SCAN's, and its conduction-band bottom 0.14 eV above r²SCAN's, whose gap is 3.09 eV with the supercell's settings. Unless it is said below, a deep level stays put while those edges move, so its depth changes by that edge's shift.", "The level (+1/0) is shallow: no deeper state of its electron was found by a search that began in PBEsol, and a hydrogen-like model with a calculated band mass of 0.23 free-electron masses binds it by roughly 0.052 eV. No negative state was found to be stable in the gap (though the crossing (+1/−1) lies only 0.06 eV inside the conduction band).", "At a charge of +1, it has 4 S at 2.27 Å, where Zn had 4 S at 2.34 Å.", "At a charge of −1 it or the atoms near it can rearrange, but the best such structure that was found misses being stable by 0.17 eV where it comes nearest: it has 3 S at 2.33 to 2.36 Å and 2 Mg at 2.79 Å, where Zn had 4 S at 2.34 Å (of which 1 S is now 3.38 Å away), and lies 1.2 Å off the site.", "These energies put the crystal 21 meV per atom above its competing phases of other formulas, which is within the functional's error, so it is taken as level with them, which narrows the chemical potentials' range or fixes them.", "With the Fermi level less than 2.27 eV above the valence-band top its energy is below zero, so it would form until it had pushed the Fermi level back.", "Only the nearest neighbours are listed, so longer bonds may be left out. HSE06 often makes so wide a gap too narrow, by a few tenths of an eV or, in the widest, by over 2 eV, so levels may lie further from one edge or both than is given, and one just inside the true gap may be missed. The edges' error also passes into the formation energies of charged states, and of those with a shallow or localised carrier.", "Another form of this crystal is 4 meV per atom lower, so this one may be unstable to a distortion that this supercell can't hold."]}, "run_times": {"this_property": ["Our DFT code, r²SCAN single point (6 atoms, 72 k-points): 8 s on 4 vCPUs (AMD EPYC).", "Our DFT code, HSE06 single point (6 atoms, 48 k-points): 18 s on 16 vCPUs (AMD EPYC).", "Our DFT code, r²SCAN single point with band energies (6 atoms, 144 k-points, bands at 4 k-points): 8 s on 4 vCPUs (AMD EPYC).", "Our DFT code, r²SCAN DFPT Γ-point phonons, permittivity and Born charges with their ground state (6 atoms, 72 k-points, further k-points of its own for the field's response): 30 s on 4 vCPUs (AMD EPYC).", "pydefect, finite-size charge corrections, 14 runs: 2 s each on 4 vCPUs, summing to 28 s.", "Its runs, timed or not, include those on the perfect crystal, and any on an element, but not those behind its hull of competing phases."]}}